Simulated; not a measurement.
{"formula": "La3RuAu2", "space_group": "Cmmm", "property": "Mössbauer parameters", "of": {"nucleus": "99Ru"}, "method": {"name": "r²SCAN", "program": "dft", "known_error": "In our tests its isomer shifts missed 11 measured ones by 0.06 mm/s on average, of a range of 1.9."}, "notes": ["The parameters are for atoms at rest. Velocities are for the γ ray of 89.4 keV. The coupling is eQVzz, for the excited level's tabulated quadrupole moment Q of +231 mb (Stone, IAEA, INDC(NDS)-0833, 2021).", "The isomer shift is against Ru metal, from the density at the nucleus by a straight line that is fitted to the measured shifts of 11 sites. Four of those are complex ions, which we calculated in salts of our own choice. We haven't compared this nucleus's calculated couplings with measured ones.", "Spin–orbit coupling is left out, which can move the gradients at and beside Au. In our tests it moved some heavy elements' by next to nothing, and Bi's in Bi₂Se₃ by over half."], "structure": {"cell": {"a": 5.276, "b": 15.472, "c": 7.461}, "sites": [["La", "4k", 0, 0, 0.2354], ["La", "8n", 0, 0.3263, 0.2349], ["Ru", "4i", 0, 0.1814, 0], ["Au", "2b", 0.5, 0, 0], ["Au", "2c", 0.5, 0, 0.5], ["Au", "4j", 0, 0.1594, 0.5]], "relaxed_in": "r²SCAN", "starting_structure": "a calculated one from the Alexandria database"}, "values": {"sites": {"Ru": {"isomer_shift_mm_per_s": -0.03, "quadrupole_coupling_mm_per_s": -0.25, "Vzz_1e21_V_per_m2": -3.24, "asymmetry": 0.34, "Vzz_axis": "along a"}}}, "ground_state": {"method": "r²SCAN", "program": "dft", "energy_above_hull_meV_per_atom": 73, "magnetic_order": "none"}, "notes_on_the_results": {"notes": ["By Löwdin's projections, Ru's d orbitals hold 7.50 electrons, and dxy + dx²−y² − (dxz + dyz)/2 − dz² is +0.02, with z along the axis of Vzz. These counts move charge from anions to cations, so they compare only between sites with like neighbours, and to about 0.03 electron. A positive imbalance makes Vzz more positive, but uneven p orbitals, which aren't counted, often outweigh it."]}, "run_times": {"this_property": ["r²SCAN single point with electric field gradients, 2 runs (12 atoms): 16 s (320 k-points) and 22 s (648 k-points) on 16 vCPUs (AMD EPYC).", "r²SCAN single point (12 atoms, 320 k-points): 23 s on 16 vCPUs (AMD EPYC).", "Together these used 16 vCPU-minutes."]}}